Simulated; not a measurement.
{"formula": "Ra2CrTaO6", "space_group": "Fm-3m", "property": "magnetic ordering temperature, exchange couplings and magnons", "method": {"name": "r²SCAN+U (U = 1 eV on Cr) fit to collinear orders' energies, with a classical Monte Carlo", "program": "The DFT code and UppASD 6.0.2", "known_error": "On oxides and fluorides with a U it was mostly too low, and came within a quarter of the measured ordering temperature for 7 of 9 in our first test but only 1 of 11 in a second, where it gave 0.1 to 2 times the measured one, and it was far too high for a ferromagnetic iodide."}, "notes": ["These values belong to the calculated collinear order, which may well not be the real one, and another order would have others.", "The couplings are from the energies of collinear orders, with the relaxed crystal held. 10 runs were made, in cells of up to 40 atoms. The k-meshes have 16 to 36 points.", "The model leaves out anisotropy, which can hold a collinear order against a small gain.", "The Curie–Weiss temperature is much rougher than an ordering temperature, and can have the wrong sign where couplings compete.", "A coupling's neighbours are the number of such pairs that an atom of its first site has, on average.", "With the same couplings, quantum spins S would have mean-field and Curie–Weiss temperatures (S + 1)/S times as large as these classical ones.", "With a U the couplings and magnons may still be too strong. Classical spins order too low, which can hide that in the temperature.", "The values leave out spin–orbit coupling.", "The remaining notes are on the crystal's structure and ground state.", "Nearly all the compounds of Ra from which the hull is built are copies of like elements' compounds, so a missing competing phase is likelier than usual.", "In our tests on oxides, the gap in r²SCAN with a U missed measured ones by 0.5 eV on average, and was about as often too wide as too narrow.", "r²SCAN+U can choose the wrong magnetic order, or give one to a crystal that really has none."], "caution": "Some of these results are doubtful; see the notes after them.", "values": {"neel_temperature_K": null, "mean_field_temperature_K": null, "curie_weiss_temperature_K": -91, "model_keeps_the_order": false, "magnon_bandwidth_meV": null, "mean_spins_with_what_they_induce_μB": {"Cr": 3.0}, "chief_couplings": [{"pair": "Cr–Cr", "distance_Å": 5.78, "neighbours": 12, "spins": "67% opposed", "J_meV": -1.73}, {"pair": "Cr–Cr", "distance_Å": 8.17, "neighbours": 6, "spins": "parallel", "J_meV": -0.46}]}, "structure": {"cell": {"a": 8.171}, "sites": [["Ra", "8c", 0.25, 0.25, 0.25], ["Cr", "4a", 0, 0, 0], ["Ta", "4b", 0.5, 0.5, 0.5], ["O", "24e", 0.2533, 0, 0]], "relaxed_in": "r²SCAN+U (U = 1 eV on Cr)", "starting_structure": "a guess, made by putting other elements into a known structure and scaling its cell"}, "ground_state": {"method": "r²SCAN+U", "program": "dft", "energy_above_hull_meV_per_atom": 28, "magnetic_order": "antiferromagnetic"}, "notes_on_the_results": {"notes": ["They are fitted to E = −Σ J e·e over pairs of unit vectors, so a positive J favours parallel spins. There are 2 couplings, out to 8.2 Å, which take in those of longer bonds. The fit misses the energies by 0.06 meV per spin, where those energies span 15 meV per spin. One of the orders lies 1.0 meV per spin below the calculated order.", "All of one atom's couplings add up to: Cr +4.17 meV. In such a sum each counts as positive where it favours this order. In the model, parallel spins lie 14 meV per spin above this order, with the structure held.", "Cooled in UppASD, the model ends in another collinear order, 0.92 meV per spin below this order. That gain is 30.7% of the cooled state's energy. In that state the Cr–Cr pairs at 5.78 Å that are opposed in this order have a mean cosine of −0.50, and the Cr–Cr pairs at 5.78 Å that are parallel in this order have a mean cosine of 0.00.", "In a classical Monte Carlo (UppASD) the cooled state orders at 8.3 K, against 23 K in mean field. Since that state isn't the collinear order that was calculated, neither of its temperatures is given as a value.", "The remaining notes are on the crystal's structure and ground state.", "The crystal lies 28 meV per atom above another structure of this formula, one built by analogy with a form of Ba₂CrTaO₆, in space group P6_3/mmc.", "In rougher runs, whose k-points may differ, another magnetic order lies only 0.8 meV per Cr above the one that is given, and has a gap in r²SCAN+U that is about 0.4 eV wider."]}, "run_times": {"this_property": ["r²SCAN+U single point, 8 runs (spin-polarised): from 16 s (20 atoms, 32 k-points) to 1.8 min (40 atoms, 16 k-points) on 4 vCPUs, summing to 7.5 min.", "r²SCAN+U single point, 2 runs (40 atoms, 16 k-points, spin-polarised): 19 to 38 s each on 16 vCPUs.", "UppASD, classical Heisenberg Monte Carlo temperature scan with the model's ground state (2 spins and 18 couplings per cell, supercells of some thousands of spins): 44 s on 16 vCPUs (AMD EPYC).", "Together these used 57 vCPU-minutes."]}}